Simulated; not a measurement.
{"formula": "Lu3U2O10", "space_group": "C2/m", "property": "refractive index and optical absorption", "method": {"name": "r²SCAN+U by independent particles, moved to HSE06's gap, without excitons, local fields, phonons or spin–orbit coupling", "program": "dft", "known_error": "We have no test on magnets, and in our tests on 54 other crystals with direct gaps over 1.2 eV, it missed the refractive index measured below the gap by 3% on average."}, "notes": ["Spin–orbit coupling, which is left out, splits a partly filled f shell, and may change the gap and this spectrum markedly.", "r²SCAN puts lutetium's filled 4f level too high, so it may form the valence top here or mix into it, where a real crystal's doesn't.", "The onsets share the error of HSE06's gap. We have no test on such magnets, and in our tests on four magnetic dioxides of actinides HSE06 missed the measured gap by 0.3 eV on average.", "Coordinates of k are in the reciprocal axes of the conventional cell.", "The remaining notes are on the crystal's structure and ground state.", "The ground state's moments on uranium are the spins alone, without the orbital moments that spin–orbit coupling brings. The real moments on uranium, and their order, may be quite different, or they may vanish.", "In our tests on UO₂, CeO₂ and CeF₃, the gap in r²SCAN+U was about 1 to 3 eV too narrow (against the measured gaps in Chen and Kaltsoyannis, J. Phys. Chem. C 126, 11426, 2022; Lukens et al., Chemical Science, 2023; and Itoh et al., Journal of Luminescence, 2009).", "r²SCAN+U can choose the wrong magnetic order, or give one to a crystal that really has none."], "caution": "Some of these results are doubtful; see the notes after them.", "values": {"refractive_index_at_long_wavelengths": 2.52, "electronic_permittivity": 6.44, "refractive_index_at_589_nm": 2.17, "refractive_index_at_589_nm_by_polarisation": {"at 56° from c": 1.93, "along b": 2.15, "at 13° from a": 2.45}, "birefringence_at_long_wavelengths": 0.673, "birefringence_at_589_nm": 0.516, "abbe_number": null, "onset_of_direct_absorption_at_1_per_μm_eV": 1.76, "onset_above_band_gap_eV": 0.15, "onset_of_direct_absorption_at_10_per_μm_eV": 1.78, "direct_absorption_at_589_nm_per_μm": 35, "efficiency_of_an_ideal_solar_cell_0.5_μm_thick_by_direct_absorption_percent": 23.8}, "structure": {"cell": {"a": 11.578, "b": 5.27, "c": 8.234, "beta": 133.35}, "sites": [["Lu", "2a", 0, 0, 0], ["Lu", "4i", 0.3964, 0, 0.596], ["U", "4i", 0.1987, 0, 0.795], ["O", "4h", 0, 0.2386, 0.5], ["O", "8j", 0.1031, 0.2499, 0.8942], ["O", "8j", 0.2026, 0.2547, 0.2933]], "relaxed_in": "r²SCAN+U (U = 1 eV on uranium)", "starting_structure": "a guess, made by putting other elements into another crystal's structure, and relaxing or resizing it with learned potentials"}, "ground_state": {"method": "r²SCAN+U", "program": "dft", "energy_above_hull_meV_per_atom": 18, "magnetic_order": "ferromagnetic", "kind_of_order_is_decided_in_this_method": false}, "notes_on_the_results": {"notes": ["Every transition is moved up by 1.37 eV, which makes the least direct gap 1.76 eV, as in HSE06. The band gap in HSE06 is 1.61 eV, and without phonons nothing is absorbed between the two.", "The transition across r²SCAN+U's least direct gap, at the zone-boundary point k = (0, 0, 0.5), is weak: its Kane energy 2|p|²/m is 0.20 eV, as a mean over polarisations. No transition at that point up to 3.0 eV higher has a mean Kane energy of 1 eV. But absorption is strong just above that gap, so the transition across the least direct gap doesn't describe the edge.", "Some polarisation reaches 1 per μm at 1.76 eV, and at 2.57 eV all of them do, a spread of 0.80 eV. The first polarisation lies at 55° from c and the last at 14° from c, 41° apart.", "Up to 9 eV, the mean ε₂, smoothed by 0.1 eV, has peaks of 11 at 2.0 eV and 6.2 at 5.2 eV.", "Light of 589 nm lies above the direct gap, so the index there is the real part of a complex one, which we haven't tested and which can change fast with the wavelength. The mean index doesn't rise from 656 nm to 486, where it is 3.29 and 1.69, so it has no Abbe number.", "The mean indices, the absorption, its onsets and the efficiency are from n and k averaged over the three principal polarisations, whose permittivities are the eigenvalues of the complex tensor. The electronic permittivity is the mean of those eigenvalues in the static limit, and so needn't be the mean index squared. At 589 nm the three polarisations have indices of 1.95, 2.15 and 2.42, and coefficients 4πk/λ of 100, 2.5 and 1.1 per μm. The principal polarisations aren't all linear here, so their indices differ from those of linear ones, which give the birefringence. The onsets that are given for single polarisations are for linear ones, which needn't be these. Where the polarisations differ much, a real film or powder can be far from their mean, depending on its grains' size and orientation. Strong transitions at lower photon energies push at least one polarisation's ε₁ near or below zero there. Local fields and those transitions' lifetimes would move and weaken that resonance, so the values at this wavelength are only rough.", "Sunlight (AM1.5G) offers 25.1 mA/cm² above the band gap of 1.61 eV, of which a film 500 nm thick on a mirror, with no reflection at its front, absorbs 19.8 by direct transitions. With only the radiative loss of a perfect absorber with that gap, a film's efficiency would be 23.8%. That is as uncertain as the absorption near the edge.", "At photon energies where a polarisation has a negative ε₁ and an ε₂ under 0.05, it reflects light and hardly absorbs it, so its k counts as zero in the absorption, the onsets and the efficiency. Part of the solar current comes from photon energies at which a polarisation has a negative ε₁, and a flat face would reflect over 90% of its light. Leaving those k out would lower the efficiency from 23.8 to 21.3%.", "The shift exceeds the gap that it corrects, so the strength of the absorption near the edge is uncertain. Where that absorption is strong, the index is uncertain too, even at long wavelengths. In a magnet one shift for all transitions is crude, and those within an ion's own shell, which colour many such crystals, are missing. With uranium, spin–orbit coupling could lower the edge by anything from almost nothing to about 1.2 eV, and no value from this spectrum is corrected for that. If p, d or f levels of uranium form a band edge, spin–orbit coupling mixes them, which can brighten a weak or forbidden transition, though not one that parity forbids, and can shrink the spread between polarisations. r²SCAN+U misplaces the f levels of uranium, so the transitions from or to them are unreliable.", "The remaining notes are on the crystal's structure and ground state.", "The magnetic order is undecided, since the lowest states are too close to rank with confidence."]}, "run_times": {"this_property": ["HSE06 single point with band energies, 2 runs (15 atoms, 45 k-points, bands at 5 k-points, spin-polarised): 6.8 to 8.2 min each on 16 vCPUs.", "PBEsol+U single point, 2 runs (15 atoms, 18 k-points, spin-polarised): 37 to 45 s each on 4 vCPUs (Intel Xeon).", "PBEsol+U search for the lowest filling of the orbitals (15 atoms, 18 k-points, spin-polarised, light settings): 3.8 min on 4 vCPUs (AMD EPYC).", "r²SCAN+U single point with independent-particle optics, 2 runs (15 atoms, 256 k-points, spin-polarised): 75 s (1 k-point for the optics, 57 empty bands) and 28 min (81 empty bands, k·p interpolation between the k-points) on 16 vCPUs (AMD EPYC).", "Together these used 12 vCPU-hours."]}}